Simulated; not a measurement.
{"formula": "TiVB4", "space_group": "Immm", "property": "relaxed structure and formation energy", "method": {"name": "r²SCAN", "program": "dft", "known_error": "On alloys and other crystals with few anions or none in our tests, it missed measured formation enthalpies by 0.05 eV per atom and volumes by 1.5% on average. Its competing phases and elements may have used any of our builds. Put on one zero, their energies agreed within 0.13 meV per atom in nine of ten, but about one magnetic run in fifty ended in another state."}, "notes": ["A learned potential took the relaxation's first steps, and DFT finished it. No distortion of lower symmetry was looked for, except any that an order of spins or orbitals brings, so the crystal may be unstable against one.", "The hull is built from a list of measured and predicted phases of these elements, in the same method. Most of those were relaxed by a learned potential and then loosely by DFT, which in a few left the potential's cell as it was.", "In our tests the cohesive energies of 22 transition metals missed by 0.4 eV per atom on average, and a compound carries its elements' errors in proportion.", "The states at the Fermi level are averaged over about 0.1 eV.", "The formation energy is relative to ω-Ti (lower in r²SCAN than its usual form), bcc V and α-rhombohedral B."], "structure": {"cell": {"a": 3.007, "b": 5.201, "c": 6.228}, "sites": [["Ti", "2a", 0, 0, 0], ["V", "2c", 0.5, 0.5, 0], ["B", "8l", 0, 0.3336, 0.2491]], "relaxed_in": "r²SCAN", "before_relaxation": {"source": "a calculated one from the Open Quantum Materials Database", "space_group": "Immm", "cell": {"a": 3.014, "b": 5.213, "c": 6.236}, "sites": [["Ti", "2a", 0, 0, 0], ["V", "2c", 0.5, 0.5, 0], ["B", "8l", 0, 0.3334, 0.2493]]}}, "values": {"formation_energy_eV_per_atom": -0.938, "energy_above_hull_meV_per_atom": 6, "cohesive_energy_eV_per_atom": 6.63, "band_gap_eV": 0.0, "states_at_fermi_level_per_eV_per_atom": 0.29, "unenhanced_sommerfeld_coefficient_mJ_per_K2_per_mol_of_atoms": 0.68, "density_g_per_cm3": 4.84, "volume_Å3_per_atom": 8.12, "magnetic_order": "none", "dimensions_of_bonding": 3, "is_polar": false, "nearest_neighbours_Å": {"B–B": 1.73, "Ti–B": 2.33, "V–B": 2.33}, "neighbours": {"Ti": "12 B at 2.33 Å, 6 V (4 at 3.00 and 2 at 3.11 Å) and 2 Ti at 3.01 Å", "V": "12 B at 2.33 Å, 6 Ti (4 at 3.00 and 2 at 3.11 Å) and 2 V at 3.01 Å", "B": "3 B (1 at 1.73 and 2 at 1.74 Å), 3 Ti at 2.33 Å and 3 V at 2.33 Å"}, "lowest_mixture_of_other_formulas": [{"formula": "TiB2", "space_group": "P6/mmm", "share_of_atoms": 0.5, "formation_energy_eV_per_atom": -1.115, "structure_is_from": "the Materials Project"}, {"formula": "VB2", "space_group": "P6/mmm", "share_of_atoms": 0.5, "formation_energy_eV_per_atom": -0.774, "structure_is_from": "the Materials Project"}], "energy_above_that_mixture_meV_per_atom": 6}, "notes_on_the_results": {"notes": ["Another structure of this formula, one from the Materials Project in space group P6/mmm, lies 2 meV per atom below the crystal, which counts as a tie, and has nearly the same volume.", "No lower state came from starting with parallel or opposed spins. The first, coarse run had moments, which died in the relaxation."]}, "run_times": {"relaxation_and_ground_state": ["The learned potential PET-OMat, first guess at the structure, which DFT may not use (6 atoms): 10 s on 4 vCPUs (AMD EPYC).", "r²SCAN single point, 8 runs: from 6 s (6 atoms, 720 k-points, light settings) to 15 s (12 atoms, 360 k-points, spin-polarised, light settings) on 4 vCPUs (AMD EPYC), summing to 75 s.", "r²SCAN single point, 3 runs (12 atoms, spin-polarised, light settings): from 7 s to 9 s (both of those: 384 k-points) on 16 vCPUs (AMD EPYC), summing to 24 s.", "r²SCAN relaxation, 2 runs (6 atoms, 768 k-points, spin-polarised, 6 steps): 8 to 9 s each on 16 vCPUs (AMD EPYC).", "r²SCAN single point with band energies (6 atoms, 1,215 k-points, bands at 645 k-points): 6 s on 16 vCPUs (AMD EPYC).", "Together these used 18 vCPU-minutes."]}}